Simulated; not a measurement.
{"formula": "CaP2O6", "space_group": "P2_1/c", "property": "electronic permittivity and Born charges", "method": {"name": "HSE06 perturbation theory, with the ions held, on the structure from r²SCAN", "program": "dft", "known_error": "In our tests of HSE06 on 19 crystals without moments, the electronic permittivity was typically 2% from the measured one, and at worst 35% too low."}, "notes": ["The indices and the reflectance, at normal incidence, hold well below the gap and above the vibrations, and the polarisability is by Clausius and Mossotti's relation. A single permittivity is a mean over directions, and the single index and the reflectance follow from the mean electronic permittivity. The principal indices are listed lowest first, and the birefringence is their spread.", "Tensors have x along a and y in the plane of a and b, and a Born tensor is that of the atom at its site's listed position, with a row for each direction of the field. An element's sites are numbered in the structure's order.", "The structure's stability wasn't tested in HSE06.", "The remaining notes are on the crystal's structure and ground state.", "The gap in r²SCAN is typically 20 to 30% too narrow, by our tests."], "values": {"electronic_permittivity": 2.5, "refractive_index": 1.58, "principal_refractive_indices": [1.571, 1.58, 1.589], "birefringence": 0.018, "reflectance_below_the_gap": 0.051, "electronic_polarisability_Å3_per_formula_unit": 9.13, "electronic_permittivity_tensor": [[2.52, 0, 0], [0, 2.5, 0], [0, 0, 2.47]], "born_charges_e": [{"site": "Ca1", "mean": 2.54, "tensor": [[2.55, -0.13, -0.09], [-0.03, 2.4, 0.04], [0.27, -0.02, 2.66]]}, {"site": "Ca2", "mean": 2.51, "tensor": [[2.53, -0.1, 0.03], [0.02, 2.47, 0.25], [-0.23, 0.13, 2.53]]}, {"site": "P1", "mean": 3.64, "tensor": [[3.87, -0.08, 0], [0.2, 3.59, 0.08], [-0.11, 0.61, 3.45]]}, {"site": "P2", "mean": 3.56, "tensor": [[3.68, -0.09, 0.6], [-0.07, 3.71, -0.44], [-0.11, -0.05, 3.28]]}, {"site": "P3", "mean": 3.53, "tensor": [[3.79, 0.06, -0.33], [-0.05, 3.66, -0.11], [0.03, -0.64, 3.15]]}, {"site": "P4", "mean": 3.64, "tensor": [[3.81, 0.04, -0.11], [-0.26, 3.61, 0.48], [0.18, -0.06, 3.49]]}, {"site": "O1", "mean": -1.5, "tensor": [[-1.64, 0.24, 0.45], [0.15, -1.19, -0.1], [0.44, -0.21, -1.69]]}, {"site": "O2", "mean": -1.77, "tensor": [[-3.19, -0.09, 0.69], [-0.04, -0.95, -0.06], [0.55, 0.03, -1.17]]}, {"site": "O3", "mean": -1.56, "tensor": [[-1.44, 0.21, -0.08], [0.14, -1.81, 0.59], [-0.02, 0.35, -1.44]]}, {"site": "O4", "mean": -1.57, "tensor": [[-1.37, 0.07, 0.25], [0.04, -1.14, -0.17], [0.21, -0.21, -2.19]]}, {"site": "O5", "mean": -1.58, "tensor": [[-1.34, 0.03, 0], [-0.07, -2.29, 0.22], [0.09, 0.22, -1.11]]}, {"site": "O6", "mean": -1.73, "tensor": [[-1.12, 0.53, -0.34], [0.35, -2.31, 1.1], [-0.12, 1.06, -1.77]]}, {"site": "O7", "mean": -1.5, "tensor": [[-1.31, -0.11, -0.08], [-0.14, -1.73, -0.42], [-0.15, -0.26, -1.44]]}, {"site": "O8", "mean": -1.74, "tensor": [[-1.2, 0.59, 0.52], [0.4, -2.3, -1.02], [0.29, -1.01, -1.74]]}, {"site": "O9", "mean": -1.56, "tensor": [[-1.44, 0.18, -0.29], [0.11, -1.18, 0.23], [-0.28, 0.41, -2.05]]}, {"site": "O10", "mean": -1.56, "tensor": [[-1.31, 0.16, -0.04], [0.07, -2.22, -0.31], [-0.05, -0.28, -1.16]]}, {"site": "O11", "mean": -1.78, "tensor": [[-3.18, 0.07, -0.69], [-0.01, -1.04, 0], [-0.54, -0.08, -1.11]]}, {"site": "O12", "mean": -1.57, "tensor": [[-1.7, 0.26, -0.47], [0.26, -1.3, 0.13], [-0.44, 0.25, -1.7]]}]}, "measured": ["Measured: refractive index 1.573 (β, at 589 nm, least principal value).", "Measured: refractive index 1.587 (β, at 589 nm, middle principal value)."], "structure": {"cell": {"a": 7.002, "b": 7.732, "c": 16.988, "beta": 90.39}, "sites": [["Ca", "4e", 0.0174, 0.1348, 0.3282], ["Ca", "4e", 0.4759, 0.6132, 0.1035], ["P", "4e", 0.1403, 0.1996, 0.537], ["P", "4e", 0.2187, 0.0085, 0.145], ["P", "4e", 0.2673, 0.7138, 0.9115], ["P", "4e", 0.3717, 0.5004, 0.3051], ["O", "4e", 0.0579, 0.0658, 0.1952], ["O", "4e", 0.0819, 0.7417, 0.9626], ["O", "4e", 0.1797, 0.0548, 0.5931], ["O", "4e", 0.1948, 0.1782, 0.4531], ["O", "4e", 0.2231, 0.676, 0.6187], ["O", "4e", 0.2334, 0.1234, 0.0669], ["O", "4e", 0.24, 0.5928, 0.8436], ["O", "4e", 0.2977, 0.5926, 0.3835], ["O", "4e", 0.2994, 0.5802, 0.2312], ["O", "4e", 0.3427, 0.1886, 0.8182], ["O", "4e", 0.4084, 0.0543, 0.1916], ["O", "4e", 0.4254, 0.661, 0.9662]], "relaxed_in": "r²SCAN", "starting_structure": "a measured one from the Crystallography Open Database"}, "ground_state": {"method": "r²SCAN", "program": "dft", "energy_above_hull_meV_per_atom": 0, "magnetic_order": "none"}, "run_times": {"this_property": ["HSE06 single point (72 atoms, 4 k-points): 30 s on 16 vCPUs (AMD EPYC).", "HSE06 DFPT permittivity and Born charges with their ground state (72 atoms, 4 k-points, further k-points of its own for the field's response): 3.7 min on 32 vCPUs (Intel Xeon).", "Together these used 2.1 vCPU-hours."]}}